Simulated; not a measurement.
{"title": "On bare MgO(100), one Mg atom takes 1 CH₃COO", "sort": "removal by an acid", "process": "A model of a step in thermal atomic layer etching. Materials and reagents are varied systematically, so this pair needn't be a known or workable etch.", "surface": "bare MgO(100). The reacting atom is one of the top Mg atoms, chosen for its low coordination. It starts with 5 O as neighbours.", "notation": "Each energy is that of its equation's right side less the left, so it's negative where energy is released. What isn't in square brackets is a gas.", "series": [{"series": "On oxides, a metal atom takes 1 CH₃COO", "what_changes": "the surface", "here": "bare MgO(100)"}, {"series": "On the (100) face of a rock-salt oxide, a metal atom takes 1 CH₃COO", "what_changes": "the compound", "here": "MgO"}, {"series": "On bare MgO(100), one Mg atom takes 1 of an anionic ligand", "what_changes": "the ligand", "here": "CH₃COO"}, {"series": "On bare MgO(100), one Mg atom takes one CH₃COO after another", "what_changes": "their number", "here": 1}], "method": {"slab": "The slab was cut from the bulk crystal, with 3 planes, of which the lowest is held. Its back is bare and relaxed. For this record DFT relaxed all but the 32 held atoms of the slab's 96 (Mg₄₈O₄₈), in a periodic cell of 11.87 by 11.87 Å at 90° (1.41 nm²) that is 25 Å high.", "dft": "Plane-wave PAW DFT in our DFT code, with a cutoff of 570 eV (around which the plane waves fade out), the Γ point alone, Gaussian smearing of 0.02 eV and a dipole correction. Each gas is one molecule in a box, at the same cutoff. Structures were converged on r²SCAN+rVV10's own forces, to 0.03 eV/Å unless a doubt says otherwise, by our optimiser, in which a learned potential only chooses the next point. Each energy is then a single point with a search for lower electronic states, magnetic ones included. The values in HSE06-D3(BJ), rev-vdW-DF2, RPBE and ωB97M-V are such single points on r²SCAN+rVV10's structures, and not those methods' own minima or saddles. RPBE has no dispersion term, so can put a state that dispersion binds, as it does a large adsorbed molecule, far too high. VASP 6.6.1 repeated r²SCAN+rVV10's single points, with its own PAW datasets and a cutoff of 600 eV.", "search": "Each changed surface was searched with the potential PET-MAD-S 1.6, learned from r²SCAN without spin, with D3(BJ) added, in 432 relaxations from random starts, short hot dynamics, ligands placed anew, hops of anions and hops of protons. Only forms in which every ligand is whole and bonded to the reacting atom, and no other metal atom has moved by over 1.6 Å, were counted. Those counts include a deeper search, from new starts and with more moves of anions, for the surface with 1 CH₃COO on its Mg atom and 1 H on its O atoms. Molecules' shapes and spins were searched with the learned potential OrbMol-v2. DFT relaxed the lowest one or few of each, and its own lowest is given. A lower form may exist."}, "known_errors": ["This sort missed our check against whether acetylacetone etches oxide powders continuously, a little or not at all, which tests only an order. Over 9 cases, the energy of an atom's whole removal from one flat face in r²SCAN+rVV10 put 7 of 20 like pairs (35%) in the measured order, where the mark was 75% and chance gives 50%. So these energies alone don't tell which oxides an acid etches. No other acid was tested. Split afterwards, 4 of 6 pairs of one valence were right, but only 3 of the other 14. The likely reason is that these energies lack the entropy of the gas that is used up, and so favour a metal that takes more ligands.", "A search with twice the effort and another seed led DFT to a form of one of the changed surfaces over 0.1 eV lower in 11 of 46 repeated cases (by up to 1.33 eV). Those repeats were made without any deeper search. On halides, slabs with 1.5 to 2.1 times the atoms changed 12 cases' energies by 0.076 eV on average (2.1% of their mean size), and by at most 0.22. VASP, on the same structures and where it found the same total moments, changed 26 cases' energies by 0.035 eV on average (1.3% of their mean size), and by at most 0.18. A finer k-mesh changed 24 cases' energies by 0.007 eV on average (0.2% of their mean size), and by at most 0.08.", "With two or more ligands on the atom, one search alone can miss a far lower form. ", "Molecules and crystals passed our check of the changes between like cases, against measured or tabulated enthalpies, which include the vibrations that these energies lack. r²SCAN+rVV10's mean errors, with their shares of the enthalpies' mean size, were 0.17 eV (5%) for 19 sublimations of halides, 0.10 eV (9%) for 13 gaseous dimers and adducts, 0.31 eV (33%) for 9 gas reactions that each exchange two to four F for Cl (half of it from InF₃ alone) and 0.33 eV (35%) for 4 reactions that form gaseous acetylacetonates. In the first two groups its values mostly lie above the enthalpies. On r²SCAN+rVV10's structures the four shares were 4, 8, 50 and 52% in HSE06-D3(BJ); 11, 10, 39 and 46% in rev-vdW-DF2; 43, 42, 41 and 53% in RPBE; 4, 5, 35 and 24% in ωB97M-V.", "Energies are electronic ones, extrapolated to no smearing, with no zero-point, thermal or entropy terms and no spin–orbit coupling. They hold for this slab and coverage, and the slab's size wasn't varied for this case.", "These are differences between minima. No barrier was calculated, nor any decomposition of the ligands, and each gas is the one written molecule, though some would condense or form larger ones."], "values": [{"quantity": "energy to take up the last ligand from its acid", "definition": "[the starting surface] + CH₃COOH → [the surface with 1 CH₃COO on its Mg atom and 1 H on its O atoms]", "eV": {"r²SCAN+rVV10": -1.62, "HSE06-D3(BJ)": -1.66, "rev-vdW-DF2": -1.35, "RPBE": -0.7, "ωB97M-V": -1.57, "r²SCAN+rVV10 in VASP": -1.64}, "agreement": "The 4 methods with dispersion agree on the sign, and span 0.31 eV, or 19% of r²SCAN+rVV10's value. RPBE, without dispersion, has the same sign as r²SCAN+rVV10."}], "states": {"about": "All of these are r²SCAN+rVV10's, unless a key names another method. An atom's number is its place in the cell, and a bonded neighbour is any atom within about 1.3 times the sum of the covalent radii. A slab's gap and edges are those of the whole thin slab at its k-points, surface states and underside included, so they aren't the material's own. The dipole is the whole cell's, and is positive where its positive end is on top. Numbers differ from state to state. Positions are those of the reacting atom, its ligands and their bonded neighbours, or of the atoms around a vacancy, with the vacuum along +z.", "each": [{"state": "the starting surface", "formula": "Mg₄₈O₄₈", "bonded_neighbours_Å": {"Mg74": "O58 2.08, O90 2.10, O89 2.10, O85 2.10, O86 2.10"}, "bonds_that_tie_it_to_the_surface_Å": {"Mg74": [2.08, 2.1, 2.1, 2.1, 2.1]}, "bader_charges_e": {"Mg74": 1.74}, "gap_eV": {"r²SCAN+rVV10": 4.09, "HSE06-D3(BJ)": 4.89}, "band_edges_from_the_vacuum_eV": {"r²SCAN+rVV10": {"highest_filled": -5.45, "lowest_empty": -1.36}, "HSE06-D3(BJ)": {"highest_filled": -6.1, "lowest_empty": -1.22}}, "dipole_e_Å": 0.0, "positions_Å": "O58 5.91 2.96 8.12; Mg74 5.91 2.96 10.20; O85 4.43 1.48 10.24; O86 4.43 4.44 10.24; O89 7.40 1.48 10.24; O90 7.40 4.44 10.24"}, {"state": "the surface with 1 CH₃COO on its Mg atom and 1 H on its O atoms", "formula": "Mg₄₈C₂H₄O₅₀", "other_starts_relaxed_by_dft_lie_higher_by_eV": [0.24], "bonded_neighbours_Å": {"Mg74": "O86 2.03, O98 2.07, O85 2.12, O90 2.14, O58 2.23, O89 2.30", "H97": "O89 0.98"}, "bonds_that_tie_it_to_the_surface_Å": {"Mg74": [2.03, 2.12, 2.14, 2.23, 2.3]}, "ligands'_bonds_to_metal_atoms_Å": ["CH₃COO: O98–Mg74 2.07, O101–Mg78 2.10"], "rise_from_its_starting_place_Å": 0.18, "bader_charges_e": {"Mg74": 1.75, "O98": -1.34, "O101": -1.34, "sum over the ligands": -0.89}, "gap_eV": {"r²SCAN+rVV10": 4.15, "HSE06-D3(BJ)": 4.95}, "band_edges_from_the_vacuum_eV": {"r²SCAN+rVV10": {"highest_filled": -5.61, "lowest_empty": -1.46}, "HSE06-D3(BJ)": {"highest_filled": -6.29, "lowest_empty": -1.34}}, "dipole_e_Å": -0.13, "positions_Å": "O58 5.92 2.94 8.15; Mg74 5.83 3.04 10.38; Mg78 8.97 3.06 10.35; O85 4.42 1.46 10.23; O86 4.40 4.47 10.22; O89 7.37 1.34 10.31; O90 7.41 4.47 10.20; H97 7.56 1.64 11.23; O98 6.20 3.00 12.41; C99 7.34 3.09 12.92; C100 7.48 3.67 14.30; O101 8.41 2.71 12.34; H102 6.51 3.93 14.73; H103 8.11 4.56 14.25; H104 8.00 2.96 14.95"}, {"state": "CH₃COOH", "formula": "C₂H₄O₂", "bonded_neighbours_Å": {"H1": "O2 0.97"}, "bader_charges_e": {"H1": 0.59, "O5": -1.23}}]}, "run_times": ["r²SCAN+rVV10 relaxation in our DFT code, with the learned potential PET-MAD choosing the steps, 3 runs (96 to 104 atoms): 31 to 39 s each on 16 vCPUs (AMD EPYC).", "r²SCAN+rVV10 single point in our DFT code, with a search for lower electronic states, 3 runs (96 to 104 atoms): 44 to 56 s each on 16 vCPUs (AMD EPYC).", "search for low forms with the learned potential PET-MAD and D3(BJ), 4 runs (97 to 104 atoms): 723 to 1,869 s each on 16 vCPUs (AMD EPYC, Intel Xeon).", "search for low forms with the learned potential PET-MAD and D3(BJ) (96 atoms): 1,757 s on 32 vCPUs (AMD EPYC).", "rev-vdW-DF2 single point in our DFT code, with a search for lower electronic states, 2 runs (96 to 104 atoms): 24 to 34 s each on 16 vCPUs (AMD EPYC).", "RPBE single point in our DFT code, with a search for lower electronic states, 2 runs (96 to 104 atoms): 19 to 24 s each on 16 vCPUs (AMD EPYC).", "HSE06-D3(BJ) single point in our DFT code, with a search for lower electronic states (96 atoms): 13 s on one H100.", "ωB97M-V single point in our DFT code, with a search for lower electronic states, 2 runs (96 to 104 atoms): 21 to 35 s each on one H200.", "HSE06-D3(BJ) single point in our DFT code, with a search for lower electronic states (104 atoms): 18 s on one H200.", "search for a molecule's low forms with the learned potential OrbMol-v2 (8 atoms): 14 s on 8 vCPUs (Intel Xeon).", "r²SCAN+rVV10 relaxation of a molecule in our DFT code, with the learned potential OrbMol-v2 choosing the steps (8 atoms): 18 s on 16 vCPUs (AMD EPYC).", "r²SCAN+rVV10 single point of a molecule in our DFT code, with a search for lower electronic states (8 atoms): 40 s on 8 vCPUs (AMD EPYC).", "rev-vdW-DF2 single point of a molecule in our DFT code, with a search for lower electronic states (8 atoms): 25 s on 8 vCPUs (AMD EPYC).", "RPBE single point of a molecule in our DFT code, with a search for lower electronic states (8 atoms): 12 s on 8 vCPUs (AMD EPYC).", "HSE06-D3(BJ) single point of a molecule in our DFT code, with a search for lower electronic states (8 atoms): 28 s on 8 vCPUs (AMD EPYC).", "ωB97M-V single point of a molecule in our DFT code, with a search for lower electronic states (8 atoms): 117 s on 8 vCPUs (AMD EPYC)."]}